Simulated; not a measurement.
{"formula": "RbTiO(AsO4)", "space_group": "Pna2_1", "property": "the electronic and static permittivities, Born charges and optical vibrations at Γ", "method": {"name": "the dielectric response, starting from the crystal as relaxed in PBE+D3", "program": "our DFT code", "run_in": "PBE+D3", "as_run": ["Our DFT code calculated the response to a field and the vibrations at Γ by perturbation theory in PBE+D3, for the relaxed crystal."], "by_quantity": ["birefringence: PBE+D3, of the electrons alone, at long wavelengths; in size", "refractive index: PBE+D3, of the electrons alone, at long wavelengths"], "in_general": "Perturbation theory gives the electronic permittivity and, except in most magnets, the Born charges. Where it can't take the ground state's functional, another stands in. Harmonic vibrations give the ions' part. Against measurements, r²SCAN's electronic permittivity was typically 5% off (HSE06's 2%), at worst 31% high or 66% low, and the top frequency 3%. Across 120 crystals, r²SCAN's static permittivity was typically 4% off below 20, and 21% above. Our DFT code gives the electrons' response and force constants. A repeat uses VASP. Our own scripts take slopes where runs give only forces or Berry phases, impose symmetry and sum rules, find the modes, and apply Gonze and Lee's formulas."}, "notes": ["Our DFT code calculated the response to a field and the vibrations at Γ by perturbation theory in PBE+D3, for the relaxed crystal."], "values": {"electronic_permittivity": 3.87, "static_permittivity": 21.7, "refractive_index": 1.966, "birefringence": 0.119, "lowest_optical_vibration_at_Γ_in_cm⁻¹": 35, "highest_vibration_at_Γ_without_the_longitudinal_shift_in_cm⁻¹": 898, "highest_vibration_at_Γ_with_the_longitudinal_shift_in_cm⁻¹": 899}, "structure": {"cell": {"a": 13.328, "b": 6.724, "c": 10.784}, "sites": [["Rb", "4a", 0.1102, 0.1928, 0], ["Rb", "4a", 0.1156, 0.7836, 0.2457], ["Ti", "4a", 0.1276, 0.5063, 0.5726], ["Ti", "4a", 0.2463, 0.7658, 0.8244], ["As", "4a", 0.0015, 0.3292, 0.3175], ["As", "4a", 0.1791, 0.0085, 0.5655], ["O", "4a", 0.0086, 0.54, 0.6819], ["O", "4a", 0.0126, 0.4952, 0.4337], ["O", "4a", 0.0995, 0.8253, 0.8409], ["O", "4a", 0.1062, 0.1853, 0.297], ["O", "4a", 0.1049, 0.2079, 0.5984], ["O", "4a", 0.1089, 0.8063, 0.5267], ["O", "4a", 0.2165, 0.5636, 0.6886], ["O", "4a", 0.2179, 0.4492, 0.4395], ["O", "4a", 0.2391, 0.5454, 0.9442], ["O", "4a", 0.2435, 0.4652, 0.189]], "relaxed_in": "PBE+D3", "starting_structure": "a measured one from the Crystallography Open Database"}, "notes_on_the_results": {"notes": ["Electronic permittivity ε∞, with the ions held: 3.68 along a, 3.76 along b and 4.16 along c, with a mean of 3.87. Well below the gap and above the vibrations, the mean gives a refractive index of 1.966, and the birefringence is 0.119.", "Born charges in e, as means over directions, with their range over an element's sites: Rb +1.30, Ti +5.70 to +6.03, As +3.89 to +3.98, O −2.82 to −1.97.", "Static permittivity, with the ions free and the cell held: 14.8 along a, 17.8 along b and 32.6 along c, with a mean of 21.7. Of the 17.9 that the ions add to the mean, 2.29 comes from the vibration at 207 cm⁻¹ (kinetic energy 59% O, 25% Ti and 16% As). The lowest vibration that adds 0.1 or more is at 35 cm⁻¹ (38% O, 33% Rb, 15% As and 14% Ti), and adds 1.04. The polar vibrations' mean frequency, weighted by what each adds and taken over inverse squares, is 102 cm⁻¹.", "Optical vibrations at Γ, without the longitudinal shift, run from 35 to 898 cm⁻¹, and number 189. The lowest one's kinetic energy is 38% O, 33% Rb, 15% As and 14% Ti, and the highest one's 86% O and 10% As. With the field that a long polar wave brings, the highest frequency in any direction is 899 cm⁻¹."]}, "run_times": {"this_calculation": ["Our DFT code, PBE+D3 DFPT Γ-point phonons, permittivity and Born charges with their ground state (64 atoms, 12 k-points, 48-point k-mesh for the field's response in a reduced basis): 2.5 h on 16 vCPUs (Intel Xeon)."]}}